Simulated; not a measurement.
{"formula": "Rh2FeSn", "space_group": "Fm-3m", "property": "Mössbauer parameters", "of": {"nucleus": "119Sn"}, "method": {"name": "r²SCAN", "program": "dft", "known_error": "In our tests its isomer shifts missed 27 measured ones by 0.12 mm/s on average, and its splittings were typically a quarter off, and too large for tin(II)."}, "notes": ["The parameters are for atoms at rest. Velocities are for the γ ray of 23.87 keV. The splitting has the sign of eQVzz, for the excited level's tabulated quadrupole moment Q of −132 mb (Stone, IAEA, INDC(NDS)-0833, 2021).", "The hyperfine field rests on the calculated magnetic order, leaves out its orbital and dipolar parts, and isn't given as a value. At Sb in Pd₂MnSb it was 15% too large (Phys. Rev. C 13, OSTI 7362589).", "The isomer shift is against CaSnO₃ or SnO₂, from the density at the nucleus by a straight line that is fitted to the measured shifts of 27 sites. How well it ranks similar crystals hasn't been tested.", "Spin–orbit coupling is left out, which can move the gradients at and beside Sn. In our tests it moved some heavy elements' by next to nothing, and Bi's in Bi₂Se₃ by over half.", "The gradients are those of the magnetic state, whose order, uneven filling of the orbitals or slight distortion can give a site a gradient or an asymmetry that the structure's symmetry forbids.", "The remaining notes are on the crystal's structure and ground state.", "r²SCAN puts the magnetic metals Cr, Fe and Co too low in energy beside many of their compounds, so one that has been made can seem unstable, most of all where that element is among its competing phases.", "r²SCAN can give a metal moments that are too large, or that the real one lacks, and can choose the wrong order."], "caution": "The crystal's structure or ground state is in some doubt; see the notes after the results.", "structure": {"cell": {"a": 6.215}, "sites": [["Rh", "8c", 0.25, 0.25, 0.25], ["Fe", "4a", 0, 0, 0], ["Sn", "4b", 0.5, 0.5, 0.5]], "relaxed_in": "r²SCAN", "starting_structure": "a calculated one from the Materials Project"}, "values": {"sites": {"Sn": {"isomer_shift_mm_per_s": 1.24, "quadrupole_splitting_mm_per_s": 0.04, "Vzz_1e21_V_per_m2": -0.53, "asymmetry": 0, "Vzz_axis": "along ⟨111⟩ (towards a neighbouring Rh)", "contact_hyperfine_field_T": null}}}, "ground_state": {"method": "r²SCAN", "program": "dft", "energy_above_hull_meV_per_atom": 53, "magnetic_order": "antiferromagnetic"}, "notes_on_the_results": {"notes": ["At Sn the calculation gives a contact hyperfine field of zero.", "By Löwdin's projections, Sn's valence shell holds 1.32 s and 2.94 p electrons, of which the p orbital along the axis of Vzz holds 0.98 electrons, and the two across it 0.98 each on average. These counts move charge from anions to cations, so they compare only between sites with like neighbours, and to about 0.03 electron. In our tests an imbalance of under 0.2 electron followed the gradient poorly. In a few test crystals an s electron was worth about +3.6 mm/s of shift, and a p electron −0.4.", "The structure's symmetry would allow no gradient at Sn, but the magnetic order, or a distortion too slight to be shown, breaks that symmetry.", "The remaining notes are on the crystal's structure and ground state.", "The crystal lies 53 meV per atom above another structure of this formula, one from the Materials Project in space group I4/mmm.", "In its magnetic order, a distortion strains the crystal by up to 1.0% and shifts atoms by up to 0.04 Å, which is averaged out in the structure that is given."]}, "run_times": {"this_property": ["r²SCAN single point with electric field gradients, 2 runs (8 atoms, spin-polarised): 27 s (1,728 k-points) and 31 s (4,000 k-points) on 16 vCPUs.", "r²SCAN single point (8 atoms, 2,048 k-points, spin-polarised): 28 s on 16 vCPUs (AMD EPYC).", "Together these used 23 vCPU-minutes."]}}